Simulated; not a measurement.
{"formula": "Cs4RbU3O12", "space_group": "Im-3m", "property": "plasma frequency and Fermi velocity", "method": {"name": "r²SCAN", "program": "The DFT code and BoltzTraP2 26.3.1", "known_error": "In our tests on 28 metals, its plasma frequencies missed the measured ones by 13% in the median and were mostly too high, most of all in the magnets Fe and FeSn, at 1.7 and 2.6 times the measured."}, "notes": ["BoltzTraP2 interpolated the bands from 72 irreducible k-points. The sums over the Fermi surface are at 300 K, without spin–orbit coupling. The plasma frequency is Drude's, unscreened. All electrons are taken to have one mean free path λ, which isn't calculated. Correlations that make electrons heavier are left out.", "In reality an actinide's 5f bands are much changed by spin–orbit coupling and by correlation, which are left out, so these figures are only a rough guide wherever those bands reach the Fermi level.", "These are the figures of the magnetic order that is given, and can change much with that order.", "The remaining notes are on the crystal's structure and ground state.", "Without a U, r²SCAN can turn an insulating oxide or halide with moments into a metal.", "r²SCAN can give a metal moments that are too large, or that the real one lacks, and can choose the wrong order."], "caution": "The crystal's structure or ground state is in some doubt; see the notes after the results.", "structure": {"cell": {"a": 9.061}, "sites": [["Cs", "8c", 0.25, 0.25, 0.25], ["Rb", "2a", 0, 0, 0], ["U", "6b", 0, 0.5, 0.5], ["O", "12d", 0.25, 0, 0.5], ["O", "12e", 0.2951, 0, 0]], "relaxed_in": "r²SCAN", "starting_structure": "a calculated one from the Alexandria database"}, "values": {"plasma_frequency_eV": 0.49, "rms_fermi_velocity_1e5_m_per_s": 0.47, "resistivity_times_mean_free_path_1e-16_ohm_m2": 121, "spin_polarisation_of_current_percent": -100}, "ground_state": {"method": "r²SCAN", "program": "dft", "energy_above_hull_meV_per_atom": 58, "magnetic_order": "ferromagnetic"}, "notes_on_the_results": {"notes": ["The mean plasma frequency is 0.02 eV for the majority spin and 0.49 eV for the minority spin, which add in squares. In these sums the two spins have 0.00 and 0.77 states per eV and atom. With one relaxation time, the current's spin polarisation is 100%, in favour of the minority spin.", "The remaining notes are on the crystal's structure and ground state.", "The ground state's Fermi level lies less than 0.1 eV below a gap of about 2.1 eV, with 1 hole between them for every 20 atoms. A functional without exact exchange, or a high symmetry, can spread out a carrier that the real crystal traps.", "The moments vanish in a run with spin–orbit coupling, so the magnetic order that is given may exist only without it."]}, "run_times": {"this_property": ["r²SCAN single point with band energies, 5 runs (20 atoms, 7×7×7 k-mesh, spin-polarised): from 42 s (bands at 34 k-points) to 2.2 min (bands at 320 k-points) on 16 vCPUs (Intel Xeon), summing to 6.2 min.", "BoltzTraP2, band interpolation and Boltzmann transport, 3 runs (20 atoms): from 4 s (13 bands, 72 irreducible k-points) to 5 s (13 bands, 34 irreducible k-points) on 4 vCPUs (AMD EPYC), summing to 14 s.", "Together these used 99 vCPU-minutes."]}}